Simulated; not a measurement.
{"material": "amorphous Al₆₆Ca₂₀Si₁₄ oxynitride with 17% N", "nominal_atomic_percent": {"Al": 28.03, "Ca": 8.49, "N": 9.78, "O": 47.75, "Si": 5.95}, "how_its_cells_were_made": "The learned potential PET-MAD-S 1.6 cooled 6 melts of about 100 atoms (starting temperature 3500 to 3900 K) at 77 to 87 K/ps, with its pressure corrected to DFT's, to 45% of their starting temperature, and then to 300 K in a few ps. VASP, in r²SCAN+rVV10 without spin, then relaxed each glass's atoms and volume at 0 K. Springs kept the hot anions from pairing. So fast a quench leaves more disorder than a real glass has, and the composition may really crystallise or unmix.", "cell": "Number 2 of 6. One cell's values scatter about the glass's.", "atoms_in_the_cell": {"Al": 28, "Ca": 8, "N": 10, "O": 47, "Si": 6}, "structure": {"method": "A learned potential's quench, last relaxed in r²SCAN+rVV10 by our DFT code.", "cubic_cell_side_angstrom": 10.67, "positions_angstrom": {"Al": [[0.57, 4.84, 3.37], [5.97, 10.2, 6.13], [7.12, 10.62, 8.91], [8.02, 4.3, 2.37], [4.56, 10.66, 8.89], [3.38, 2.61, 10.67], [3.05, 0.32, 2.3], [9.91, 3.41, 7.61], [1.34, 5.63, 6.33], [0.25, 0.5, 6.8], [0.44, 1.91, 2.71], [10.53, 7.66, 4.79], [4.34, 8.57, 2.51], [0.58, 10.32, 4.31], [2.64, 2.2, 7.97], [4.75, 0.63, 4.35], [5.92, 4.75, 4.57], [5.89, 4.77, 10.61], [9.57, 6.97, 2.09], [3.35, 5.82, 3.61], [1.67, 10.14, 8.96], [6.86, 4.63, 7.54], [1.83, 4.92, 8.93], [8.02, 2.95, 10.0], [0.46, 3.17, 10.54], [8.85, 1.43, 1.68], [8.74, 9.12, 6.59], [1.21, 9.38, 1.4]], "Ca": [[8.68, 5.68, 5.25], [9.41, 9.17, 10.44], [3.14, 8.34, 5.75], [5.94, 0.98, 0.91], [8.27, 2.12, 5.21], [9.24, 5.77, 9.25], [4.02, 7.23, 8.94], [7.52, 9.32, 3.41]], "N": [[9.78, 7.62, 6.47], [0.48, 4.76, 7.65], [5.49, 4.26, 6.33], [2.93, 2.88, 6.29], [9.6, 5.17, 2.55], [7.12, 4.36, 9.35], [7.1, 8.82, 5.85], [1.19, 0.18, 2.66], [1.92, 5.72, 2.46], [1.11, 3.13, 3.92]], "O": [[9.79, 10.27, 5.52], [3.61, 1.16, 0.93], [8.41, 4.0, 6.83], [0.89, 10.05, 10.47], [0.39, 5.92, 4.85], [4.92, 7.55, 6.9], [3.27, 9.49, 8.73], [1.7, 7.17, 7.23], [0.47, 4.98, 10.63], [3.85, 7.51, 3.76], [1.19, 8.72, 4.56], [1.38, 0.84, 5.39], [1.95, 3.14, 9.36], [4.29, 10.22, 5.63], [8.23, 7.33, 0.82], [2.96, 9.17, 1.61], [7.89, 2.89, 1.21], [7.26, 6.39, 7.33], [10.47, 7.57, 9.15], [10.44, 2.03, 1.03], [6.78, 5.33, 1.52], [9.86, 1.86, 6.87], [9.44, 1.6, 3.32], [8.47, 9.73, 8.27], [7.4, 3.95, 3.98], [1.43, 0.98, 8.08], [7.62, 1.32, 9.81], [2.72, 5.78, 10.31], [5.8, 10.05, 9.99], [3.9, 1.61, 9.04], [0.01, 8.15, 1.46], [3.36, 4.98, 7.94], [2.93, 5.43, 5.45], [6.52, 6.42, 4.87], [5.9, 0.27, 7.68], [6.44, 0.74, 4.83], [2.04, 3.45, 1.01], [5.67, 6.6, 10.45], [9.18, 7.74, 3.66], [4.76, 10.32, 2.87], [4.82, 3.51, 0.25], [4.61, 4.68, 3.48], [3.36, 1.57, 3.84], [5.97, 8.02, 2.02], [9.69, 3.2, 9.41], [0.63, 9.5, 7.62], [8.03, 10.59, 1.55]], "Si": [[1.89, 5.14, 0.91], [6.65, 6.93, 1.05], [3.83, 4.36, 6.48], [2.19, 2.25, 4.87], [0.26, 7.88, 7.65], [6.39, 7.3, 6.27]]}}, "density": {"method": "The volume that VASP's r²SCAN+rVV10 gave after the learned potential's quench.", "known_error": "It was 4% from the measured density (root mean square) in 45 oxide glasses and dense films.", "g_per_cm3": 2.92}, "thermal_conductivity": {"method": "Calculated by the harmonic theory of Allen and Feldman, in r²SCAN+rVV10 without spin, by our plane-wave PAW DFT code. That relaxed the cell's atoms again at its volume, to 0.003 eV/Å, and found its force constants by perturbation theory, at 500 eV and Γ. They were interpolated to 4×4×4 wavevectors, with the long-ranged forces of the Born charges. A mode's diffusivity sums its couplings to the others by the heat flux, and we gave that sum's delta function a Gaussian's standard deviation of 1.4 meV, which is four spacings of the lower half of the modes. The modes have Bose–Einstein statistics, and the structure is frozen at every temperature. Anharmonicity, the long free paths of sound waves, any electrons' heat and a film's interfaces are left out.", "known_error": "It usually reads low, and it failed its check on films. For about 55 bulk oxide glasses at room temperature, it gave a median 0.8 of the measured value, and 0.65 to 1.1 for eight in ten. About a quarter of those were measured as diffusivities, which we multiplied by our own heat capacities. For 19 oxide and nitride films the median was 0.8 too, but that range was 0.5 to 1.6, and it predicted the changes between one laboratory's films no better than assuming none. In–Zn and In–Ga–Zn oxides read 0.45 to 0.75, and no oxide of Hf or Zr could be checked. Other temperatures are nearly unchecked, and the cold values can be much lower still, as Si₃N₄'s was at 100 K.", "at_300_k_w_per_m_k": 1.14, "along_x_y_and_z_at_300_k_w_per_m_k": [1.23, 1.05, 1.15], "by_temperature_w_per_m_k": {"100 K": 0.495, "150 K": 0.741, "200 K": 0.919, "250 K": 1.05, "300 K": 1.14, "400 K": 1.26, "500 K": 1.33, "600 K": 1.38}}, "dielectric_response": {"method": "Perturbation theory in r²SCAN+rVV10 by our DFT code, on a shifted 2×2×2 mesh, with the ions' part from the harmonic modes at Γ. One soft mode can dominate that part in a cell.", "known_error": "These weren't themselves checked against measurements. In 356 oxide cells both constants were a median 2% above those of a method in VASP, whose static constant erred by about 25% against measured oxides. That one was 1.6 to 1.8 times too high for five of nine films with much La or Zr, and only 0.4 to 0.6 of the four highest measured constants, those of Nb₂O₅, SrTa₂O₆, LaLuO₃ and a bismuth borate.", "electronic_dielectric_constant": 2.97, "static_dielectric_constant": 9.04, "mean_born_charges_e": {"Al": 2.59, "Ca": 2.41, "N": -2.15, "O": -1.88, "Si": 3.03}}, "run_times": ["r²SCAN+rVV10 relaxation, perturbation theory with a field and Allen–Feldman sums in our DFT code (99 atoms): 368 s on 16 vCPUs (AMD EPYC)."]}